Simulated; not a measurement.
{"formula": "Sr4Hf3SnO12", "space_group": "P-1", "property": "point defect", "of": {"defect": "Hf vacancy", "site": ["Hf", "1b", 0, 0, 0.5]}, "method": {"name": "r²SCAN supercell at one k-point, searched from several starting structures in PBEsol, corrected for its size, and set against HSE06's band edges", "program": "VASP 6.6.1, with our DFT code for the band edges and the permittivity, our DFT code for the search for higher spins, and pydefect 0.10.1 for the correction", "known_error": "This sort of defect wasn't checked systematically, but donors' levels deeper than 0.1 eV were 0.4 eV from measured ones on average, and anion vacancies' 0.6 eV, and localised holes were up to 0.8 eV too deep; formation energies were 0.5 eV off for Schottky and Frenkel pairs, nearly all in halides, and a like calculation of neutral oxygen vacancies was 0.8 eV off."}, "notes": ["At a charge of −2 or above, the vacancy's holes can bond the anions around it in many ways. So further starting structures brought those anions together, or moved one towards the empty site. The most promising new structures, if any, were also relaxed in r²SCAN, and count where it finds them clearly lower. A still lower one isn't ruled out.", "The remaining notes are on the crystal's structure and ground state.", "The gap in r²SCAN is typically 20 to 30% too narrow, by our tests."], "caution": "Some of these results are doubtful; see the notes after them.", "values": {"host_band_gap_eV": 5.93, "stable_charges": null, "transition_levels": [{"charges": "-2/-3", "above_valence_band_eV": null, "below_conduction_band_eV": null}, {"charges": "-3/-4", "above_valence_band_eV": 1.95, "below_conduction_band_eV": 3.98, "kind": "hole localised at the defect"}], "formation_energy_with_fermi_level_at_valence_band_top_eV": {"+4": 2.02, "+2": 4.29, "0": 6.88, "-2": null, "-3": 11.91, "-4": 13.86}, "formation_energy_with_fermi_level_in_mid_gap_eV": 2.01, "growth_for_these_energies": {"favours_the_defect": "most", "chemical_potentials_from_elements_at_0_K_eV": {"Hf": -10.09}, "in_equilibrium_with": ["O₂ gas at 1000 K and 1 bar", "solid SrHfO₃ from the Materials Project", "solid Sr₂SnO₄ from the Materials Project"]}, "opposite_growth": {"chemical_potentials_from_elements_at_0_K_eV": {"Hf": -5.73}, "in_equilibrium_with": ["elemental Sn", "solid SrHfO₃ from the Materials Project"], "adds_to_formation_energy_eV": 4.36}, "unpaired_electrons": {"-3": 1, "-4": 0}, "capture_of_a_carrier": {"charge_before": -3, "captures": "electron", "zero_phonon_line_eV": 3.98, "relaxation_energy_eV": 1.15, "mean_phonon_energy_meV": 50, "huang_rhys_factor": 23.2, "classical_barrier_to_nonradiative_capture_eV": 1.73, "emission_peak_if_radiative_eV": 2.82, "emission_width_at_300_K_eV": 0.65}}, "structure": {"cell": {"a": 5.757, "b": 5.779, "c": 8.146, "alpha": 90.03, "beta": 90.02, "gamma": 90.03}, "sites": [["Sr", "2i", 0.0061, 0.5249, 0.2511], ["Sr", "2i", 0.4955, 0.0256, 0.2514], ["Hf", "1a", 0, 0, 0], ["Hf", "1b", 0, 0, 0.5], ["Hf", "1e", 0.5, 0.5, 0], ["Sn", "1h", 0.5, 0.5, 0.5], ["O", "2i", 0.0668, 0.0145, 0.7498], ["O", "2i", 0.215, 0.285, 0.035], ["O", "2i", 0.2227, 0.2787, 0.4638], ["O", "2i", 0.2792, 0.7775, 0.4647], ["O", "2i", 0.2851, 0.7848, 0.0346], ["O", "2i", 0.4323, 0.5134, 0.749]], "relaxed_in": "r²SCAN", "starting_structure": "a guess, made by putting other elements into another crystal's structure, and relaxing or resizing it with learned potentials"}, "ground_state": {"method": "r²SCAN", "program": "our DFT code", "energy_above_hull_meV_per_atom": 0, "magnetic_order": "none"}, "notes_on_the_results": {"notes": ["Charges from +4 to −4 were calculated, in a supercell of 80 atoms whose images lie 11.5 Å apart. There, at one mean-value k-point, away from Γ, VASP relaxed 79 defect structures with PBEsol, and then, with r²SCAN, the best at each charge that the defect held. A relaxation stops, often at its first step in the second functional, once it is predicted to gain under 4 meV more in the first or 8 meV in the second, and that gain is counted. One that runs out of steps may have up to 50 meV left. The size correction (after Kumagai and Oba) uses a static permittivity of 23 to 28 by axis. Of three sites it is on the one that is lowest at a charge of −4, by 0.12 and 0.28 eV in PBEsol. Its other charges were started only there, and on another site its levels may differ.", "Aligned by the mean electrostatic potential, HSE06's valence-band top lies 0.75 eV below r²SCAN's, and its conduction-band bottom 0.25 eV above r²SCAN's, whose gap is 4.93 eV with the supercell's settings. These values leave out spin–orbit coupling, which hardly changes the ground state's gap. Unless it is said below, a deep level stays put while those edges move, so its depth changes by that edge's shift.", "The level (−2/−3) isn't given: a further hole may well be held like the one before it, but this method can't show how deeply. At the level (−3/−4) the hole is localised on a single O (one with 1 Sn and 4 Sr neighbours). Its energy is taken from the orbital that it empties, in the distorted cell with that orbital filled, since r²SCAN would spread it out, and moves with the valence-band top from r²SCAN to HSE06.", "At a charge of −4, its 6 nearest O (at first 2.08 Å away) move about 0.15 Å outwards. At a charge of 0, one O atom nearby moves 1.8 Å, and then has 2 O at 1.47 Å. At a charge of +2, with two unpaired electrons and 89% of the atoms' spin on four O, one O atom nearby moves 1.7 Å, and then has 1 O at 1.35 Å, while one other O atom moves 1.5 Å, and 4 atoms have between them formed 2 O–O bonds of 1.35 Å. At a charge of +4, with two unpaired electrons and 76% of the atoms' spin on three O, one O atom nearby moves 1.7 Å, and then has 1 O at 1.32 Å, while 2 other O atoms move 0.9 to 1.7 Å, and 5 atoms have between them formed 3 O–O bonds of 1.32 to 1.46 Å. At a charge of −3 the defect has the localised hole. 75% of its orbital is on one O, with 10% on another O nearby. The first O's bond to Sn, of 1.97 Å, lengthens by 0.08 Å, and its 4 bonds to Sr, of 2.42 to 3.12 Å, lengthen by between 0.02 and 0.29 Å.", "Where a closed shell's last filled and first empty orbitals lay close in energy and were at least partly localised, our DFT code relaxed it in r²SCAN both without spin and as a triplet. For the charge of +4, where they lay 0.36 eV apart, the triplet was then relaxed in VASP too, and there it lies 0.51 eV lower than the closed shell, and so takes its place. For the charge of +2, where they lay 0.94 eV apart, the triplet was then relaxed in VASP too, and there it lies 0.26 eV lower than the closed shell, and so takes its place. No state with opposed spins and no net moment was sought.", "At a charge of −3 the defect can capture an electron from the conduction-band bottom, which frees 3.98 eV. The atoms then move, by 3.7 amu^½ Å in mass-weighted distance, and give 1.15 eV to phonons, so the emission peaks at 2.82 eV. Of that relaxation, 0.33 eV is the correction for the cell's size, mostly for the ions' polarisation beyond it. The motion and its forces are only those within the cell. By the forces that set off that motion, the phonons' mean energy is 50 meV, and so the Huang–Rhys factor is 23. That makes the band 0.56 eV wide at half its height in the cold, and 0.65 eV at 300 K. The two states' parabolas cross 1.7 eV up, which is the classical barrier to capture without light. Any error in HSE06's gap passes into these energies. Stiff modes rule the phonons' mean energy, so the Huang–Rhys factor is a lower bound. The electron is taken from its band's edge, though by this method it first traps itself in this crystal, by 0.69 eV, which would lower the zero-phonon line by as much. In our tests in GaN, this method's emission peaks were 0.15 to 0.9 eV too low.", "States at a charge of +1 and −2 aren't counted, since this method can't put a further, loosely held hole on the same footing as the trapped first one.", "With the Fermi level at the conduction-band bottom, Sn on Hf's site and a distant vacancy of Sn together cost 1.3 eV less, so there this vacancy may turn into such a pair. By this method a hole also traps itself in the perfect crystal, by 0.52 eV, so no more than the rest of its depth binds it to the defect. Whether a charge more positive than −2 is stable isn't known, since that turns on an energy that this method can't give.", "These numbers aren't settled, and are only for information. The charges that came out stable are +4, +2, 0, −3 and −4. Counted from the valence-band top, the runs put the level (+4/+2) at 1.13 eV, the level (+2/0) at 1.30 eV and the level (0/−3) at 1.68 eV.", "O₂ is taken as no richer than at 1000 K and 1 bar, and all else is at 0 K. With the Fermi level near enough to the conduction-band bottom its energy is below zero, so it would form until it had pushed the Fermi level back.", "The size correction reaches 2.1 eV, so the energy at a charge of −4 is less sure. Each charge's spin was chosen at a k-point that splits degenerate levels, and in PBEsol unless another came close there or a triplet was run as above, so a higher one may be the true one. Only the nearest neighbours are listed, so longer bonds may be left out. HSE06 often makes so wide a gap too narrow, by a few tenths of an eV or, in the widest, by over 2 eV, so levels may lie further from one edge or both than is given, and one just inside the true gap may be missed. The edges' error also passes into the formation energies of charged states, and of those with a shallow or localised carrier.", "Separate calculations, on this crystal or similar ones, suggest that, at a charge of −2, the vacancy may have a lower structure than this search found, in which an atom of another element has left its own site for the empty one. So the values that this is estimated to change most aren't given, and others may be off by some tenths of an eV. The other values and notes are for the structures that were found, which may persist behind a barrier that wasn't calculated."]}, "run_times": {"this_property": ["Our DFT code, r²SCAN single point (20 atoms, 36 k-points): 15 s on 4 vCPUs (Intel Xeon).", "Our DFT code, HSE06 single point with band energies (20 atoms, 24 k-points, bands at 2 k-points): 1.9 min on 16 vCPUs (AMD EPYC).", "Our DFT code, r²SCAN single point with band energies (20 atoms, 64 k-points, bands at 4 k-points): 11 s on 16 vCPUs (AMD EPYC).", "Our DFT code, r²SCAN DFPT Γ-point phonons, permittivity and Born charges with their ground state (20 atoms, 36 k-points, further k-points of its own for the field's response): 65 s on 16 vCPUs (AMD EPYC).", "pydefect, finite-size charge corrections, 88 runs: 2 to 4 s each on 4 vCPUs, summing to 3.5 min.", "Our DFT code, r²SCAN relaxation of a supercell's atoms, to compare its spins, 4 runs (79 atoms, 1 k-point): from 2.1 min (5 steps) to 13 min (spin-polarised, 8 steps) on 4 vCPUs (Intel Xeon), summing to 30 min.", "Its runs, timed or not, include those on the perfect crystal, and any on an element, but not those behind its hull of competing phases."]}}